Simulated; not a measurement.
{"formula": "K2Cu2Br5", "space_group": "Ima2", "property": "magnetic moments under pressure", "method": {"name": "r²SCAN+rVV10, from cells of slightly less and more volume with the shape and atoms relaxed, at 0 K", "program": "dft", "known_error": "In our tests of r²SCAN on three strongly magnetic metals, the net moment's fall with pressure was within 12% of the measured one in two of them, but three times too small in YFe₂, and in 29 crystals whose d ln m/d ln V was 1 or more, another meta-GGA found no magnetic order in half, and typically differed by a factor of two in the rest."}, "notes": ["The remaining notes are on the crystal's structure and ground state.", "r²SCAN binds monovalent Cu in halides too weakly against divalent Cu and the metal, by 0.3 to 0.5 eV for each Cu atom in our tests against measurement. So it makes the real CuCl, CuBr and CuI unstable, and halides with less Cu too stable.", "Without a U, r²SCAN+rVV10 can turn an insulating oxide or halide with moments into a metal.", "r²SCAN+rVV10 can give a metal moments that are too large, or that the real one lacks, and can choose the wrong order."], "caution": "Some of these results are doubtful; see the notes after them.", "structure": {"cell": {"a": 21.372, "b": 6.963, "c": 6.948}, "sites": [["K", "8c", 0.1084, 0.0053, 0], ["Cu", "4a", 0, 0, 0.4975], ["Cu", "4b", 0.25, 0.5885, 0.0513], ["Br", "4b", 0.25, 0.5888, 0.409], ["Br", "8c", 0.0013, 0.7494, 0.248], ["Br", "8c", 0.1448, 0.0135, 0.4861]], "relaxed_in": "r²SCAN+rVV10", "starting_structure": "a calculated one from the Alexandria database"}, "values": {"log_moment_slope_with_log_volume": 0.31, "hydrostatic_bulk_modulus_GPa": 25.5}, "ground_state": {"method": "r²SCAN+rVV10", "program": "dft", "energy_above_hull_meV_per_atom": 20, "magnetic_order": "ferromagnetic", "kind_of_order_is_decided_in_this_method": false}, "notes_on_the_results": {"notes": ["With 2% less and more volume (steps of 0.02 in ln V), and the shape and atoms relaxed, in the same magnetic order, the pressure changes by +0.53 and −0.49 GPa, which is a bulk modulus of 25.5 GPa. Each 1% of volume changes a by 0.38%, b by 0.31% and c by 0.32%.", "The integral of the spin density's size, which is 0.07 μB per atom, changes by −0.67% when squeezed and by +0.56% when stretched, so d ln m/d ln V is 0.31. The net moment changes by −0.003 and +0.003 μB per formula unit.", "Its elastic constants didn't settle whether the structure is mechanically stable, and these results are for it with its symmetry kept.", "The remaining notes are on the crystal's structure and ground state.", "The magnetic order is undecided, since the lowest states are too close to rank with confidence."]}, "run_times": {"this_property": ["r²SCAN+rVV10 relaxation in a fixed cell, 8 runs (18 atoms, 200 k-points, spin-polarised): from 42 s (2 steps) to 2.7 min (3 steps) on 16 vCPUs, summing to 13 min."]}}